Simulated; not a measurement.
{"formula": "Zr6ZnSn2", "space_group": "P-62m", "property": "Bader charges", "method": {"name": "r²SCAN, with Bader's analysis of the density", "program": "our DFT code", "known_error": "In our tests on over 100 crystals, our DFT code's and VASP's mean charges of an element differed by 0.01 e in the median, and by about 0.3 e at most, in perchlorates, where our DFT code's match a calculation with all the electrons."}, "notes": ["A Bader charge is not an oxidation state: in a salt it's usually smaller, and in an alloy it also counts how the atoms share the space.", "Our own script averages the atoms' charges, and gives any maximum of the density on a bond between two like atoms of a non-metal or metalloid to those atoms.", "Electrons between the atoms, as in an electride, count as an atom's unless the density has a maximum there.", "The values leave out spin–orbit coupling."], "structure": {"cell": {"a": 7.788, "c": 3.8}, "sites": [["Zr", "3f", 0.399, 0, 0], ["Zr", "3g", 0.7518, 0, 0.5], ["Zn", "1a", 0, 0, 0], ["Sn", "2d", "1/3", "2/3", 0.5]], "relaxed_in": "r²SCAN", "starting_structure": "a calculated one from the Alexandria database"}, "values": {"mean_charges_e": {"Zr": 0.95, "Zn": -1.97, "Sn": -1.85}, "mean_basin_volumes_Å3": {"Zr": 19.0, "Zn": 23.2, "Sn": 31.2}}, "ground_state": {"method": "r²SCAN", "program": "our DFT code", "energy_above_hull_meV_per_atom": 17, "magnetic_order": "none"}, "run_times": {"this_property": ["Our DFT code, r²SCAN single point with Bader charges (9 atoms, 637 k-points): 36 s on 4 vCPUs (AMD EPYC)."]}}